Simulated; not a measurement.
{"formula": "SrTeS3", "space_group": "Pna2_1", "property": "electronic permittivity and Born charges", "method": {"name": "HSE06 perturbation theory, with the ions held, on the structure from r²SCAN+rVV10", "program": "dft", "known_error": "In our tests of HSE06 on 19 crystals without moments, the electronic permittivity was typically 2% from the measured one, and at worst 35% too low."}, "notes": ["The indices and the reflectance, at normal incidence, hold well below the gap and above the vibrations, and the polarisability is by Clausius and Mossotti's relation. A single permittivity is a mean over directions, and the single index and the reflectance follow from the mean electronic permittivity. The principal indices are listed lowest first, and the birefringence is their spread.", "Tensors have x along a and y in the plane of a and b, and a Born tensor is that of the atom at its site's listed position, with a row for each direction of the field. An element's sites are numbered in the structure's order.", "The structure's stability wasn't tested in HSE06.", "The values leave out spin–orbit coupling.", "The remaining notes are on the crystal's structure and ground state.", "The gap in r²SCAN+rVV10 is typically 20 to 30% too narrow, by our tests."], "caution": "Some of these results are doubtful; see the notes after them.", "values": {"electronic_permittivity": 6.17, "refractive_index": 2.48, "principal_refractive_indices": [2.465, 2.492, 2.496], "birefringence": 0.031, "reflectance_below_the_gap": 0.181, "electronic_polarisability_Å3_per_formula_unit": 20.2, "electronic_permittivity_tensor": [[6.21, 0, 0], [0, 6.08, 0], [0, 0, 6.23]], "born_charges_e": [{"site": "Sr", "mean": 2.56, "tensor": [[2.67, -0.42, -0.51], [0.09, 2.51, -0.35], [0.09, -0.43, 2.51]]}, {"site": "Te", "mean": 3.47, "tensor": [[3.63, -0.2, 0.1], [-1.17, 3.07, 0.4], [0.6, -0.74, 3.71]]}, {"site": "S1", "mean": -2.0, "tensor": [[-1.37, -0.14, 0.53], [-0.08, -1.43, -0.26], [0.6, -0.62, -3.21]]}, {"site": "S2", "mean": -1.98, "tensor": [[-2.07, -0.58, -0.12], [-0.69, -2.21, -0.42], [-0.19, -0.35, -1.65]]}, {"site": "S3", "mean": -2.06, "tensor": [[-2.86, -0.69, -0.67], [-1.36, -1.95, -0.77], [-0.07, -0.23, -1.35]]}]}, "structure": {"cell": {"a": 7.684, "b": 6.912, "c": 10.045}, "sites": [["Sr", "4a", 0.1056, 0.0414, 0], ["Te", "4a", 0.04, 0.5381, 0.214], ["S", "4a", 0.0368, 0.3576, 0.4965], ["S", "4a", 0.1714, 0.8205, 0.3036], ["S", "4a", 0.2058, 0.8431, 0.6833]], "relaxed_in": "r²SCAN+rVV10", "starting_structure": "a calculated one from the Alexandria database"}, "ground_state": {"method": "r²SCAN+rVV10", "program": "dft", "energy_above_hull_meV_per_atom": 25, "magnetic_order": "none"}, "notes_on_the_results": {"notes": ["Those differ slightly, which adds to the error of any difference between the runs, and can by itself fail a check.", "The field's first k-mesh was too coarse, so HSE06's response is from a finer one.", "The remaining notes are on the crystal's structure and ground state.", "The crystal lies 25 meV per atom above another structure of this formula, one built by analogy with a form of SrSnS₃, in space group P2_12_12_1."]}, "run_times": {"this_property": ["HSE06 single point (20 atoms, 8 k-points): 24 s on 16 vCPUs (AMD EPYC).", "HSE06 DFPT permittivity and Born charges with their ground state (20 atoms, 8 k-points): 17 min on 32 vCPUs (AMD EPYC).", "r²SCAN DFPT permittivity and Born charges with their ground state (20 atoms, 8 k-points): 76 s on 16 vCPUs (AMD EPYC).", "r²SCAN DFPT permittivity and Born charges with their ground state (20 atoms, 36 k-points, 100-point k-mesh for the density and further k-points of its own for the field's response): 2.1 min on 16 vCPUs (AMD EPYC).", "HSE06 DFPT permittivity and Born charges with their ground state (20 atoms, 32 k-points, further k-points of its own for the field's response): 5.5 min on 32 vCPUs (AMD EPYC).", "Together these used 13 vCPU-hours."]}}